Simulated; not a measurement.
{"formula": "YInS3", "space_group": "P2_1/m", "property": "effective masses", "method": {"name": "r²SCAN+rVV10 without spin–orbit coupling or phonons, as the bare bands' conductivity masses, averaged over each edge's carriers at 300 K", "program": "The DFT code and BoltzTraP2 26.3.1", "known_error": "In our tests against HSE06 with spin–orbit coupling, r²SCAN's mean masses were 8% off for the electrons of 12 semiconductors and 13% off for the holes of nine, which were mostly too light."}, "notes": ["A carrier's mass is the harmonic mean over directions.", "The distance to the next band is the least at one k-point, among the states within 0.1 eV of the edge.", "Coordinates of k are in the reciprocal axes of the conventional cell.", "The remaining notes are on the crystal's structure and ground state.", "The gap in r²SCAN+rVV10 is typically 20 to 30% too narrow, by our tests."], "values": {"electron_mass_mₑ": 0.7, "electron_masses_by_direction_mₑ": {"along b": 0.37, "at 19° from a": 0.91, "at 19° from the normal to the ab plane": 2.1}, "electron_density_of_states_mass_mₑ": 0.99, "effective_density_of_conduction_states_at_300_K_per_cm3": 2.5e+19, "conduction_bottom_at": "Γ", "distance_to_the_next_conduction_band_eV": 0.17, "hole_mass_mₑ": 1.5, "hole_masses_by_direction_mₑ": {"at 4° from [10−1]": 0.89, "at 24° from the normal to the bc plane": 2.1, "along b": 2.7}, "hole_density_of_states_mass_mₑ": 1.9, "effective_density_of_valence_states_at_300_K_per_cm3": 6.6e+19, "valence_top_at": "zone-boundary point k = (0.5, 0, −0.5)", "distance_to_the_next_valence_band_eV": 0.05}, "structure": {"cell": {"a": 6.703, "b": 4.049, "c": 10.337, "beta": 103.45}, "sites": [["Y", "2e", 0.0178, 0.25, 0.334], ["In", "2e", 0.479, 0.25, 0.8231], ["S", "2e", 0.2149, 0.25, 0.5923], ["S", "2e", 0.6863, 0.25, 0.107], ["S", "2e", 0.8098, 0.25, 0.7706]], "relaxed_in": "r²SCAN+rVV10", "starting_structure": "a calculated one from the Alexandria database"}, "ground_state": {"method": "r²SCAN+rVV10", "program": "dft", "energy_above_hull_meV_per_atom": 81, "magnetic_order": "none"}, "run_times": {"this_property": ["r²SCAN+rVV10 single point with band energies, 6 runs (10 atoms, 36 k-points): from 6 s (bands at 59 k-points) to 12 s (bands at 320 k-points) on 16 vCPUs (AMD EPYC), summing to 55 s.", "r²SCAN+rVV10 single point with band energies (10 atoms, 36 k-points, bands at 1 k-point): 8 s on 4 vCPUs (AMD EPYC).", "BoltzTraP2, band interpolation and Boltzmann transport (10 atoms, 7 bands, 765 irreducible k-points): 22 s on 4 vCPUs (AMD EPYC).", "Together these used 17 vCPU-minutes."]}}